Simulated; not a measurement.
{"formula": "MgSiO3", "space_group": "Pnma", "property": "point defect", "of": {"defect": "interstitial Si"}, "method": {"name": "DD-RSH-CAM supercell at one k-point, with the atoms held where r²SCAN left them after a search in PBEsol, and corrected for its size", "program": "VASP 6.6.1, with our DFT code for the band gap and the permittivities, and pydefect 0.10.1 for the correction"}, "notes": ["Charges from +4 to 0 were calculated, in a supercell of 80 atoms whose images lie 9.5 Å apart. There, at one mean-value k-point, away from Γ, VASP relaxed 19 defect structures with PBEsol, and then, with r²SCAN, the best at each charge that the defect held. A relaxation stops, often at its first step in the second functional, once it is predicted to gain under 4 meV more in the first or 8 meV in the second, and that gain is counted. One that runs out of steps may have up to 50 meV left. The size correction (after Kumagai and Oba) uses a static permittivity of 13 to 24 by axis.", "Only its likeliest places were calculated, so a lower one may have been missed. Only the nearest neighbours are listed, so longer bonds may be left out.", "In our tests on nine oxides of Zn, Cd or main-group metals, DD-RSH-CAM's gap was always wider than the measured one, by 0.7 eV on average. So this gap may be too wide, and levels may lie nearer one edge or both than is given.", "The remaining notes are on the crystal's structure and ground state.", "The measured crystal that matches it was made under high pressure, and may be only metastable at normal pressure.", "A real form can lie above another if it is made at high pressure or temperature. DFT can also misrank two forms, as r²SCAN puts rutile above anatase, and hcp Co above bcc.", "The gap in r²SCAN is typically 20 to 30% too narrow, by our tests."], "caution": "Some of these results are doubtful; see the notes after them.", "structure": {"cell": {"a": 4.933, "b": 6.899, "c": 4.774}, "sites": [["Mg", "4c", 0.0576, 0.25, 0.4849], ["Si", "4a", 0, 0, 0], ["O", "4c", 0.466, 0.25, 0.6034], ["O", "8d", 0.2015, 0.5534, 0.6965]], "relaxed_in": "r²SCAN", "starting_structure": "a measured one from the Crystallography Open Database"}, "values": {"host_band_gap_eV": 9.87, "stable_charges": [4, 2, 0], "further_charges_may_be_stable": true, "transition_levels": [{"charges": "+4/+2", "above_valence_band_eV": 4.5, "below_conduction_band_eV": 5.37}, {"charges": "+2/0", "above_valence_band_eV": 7.26, "below_conduction_band_eV": 2.62}]}, "ground_state": {"method": "r²SCAN", "program": "our DFT code", "energy_above_hull_meV_per_atom": 201, "magnetic_order": "none"}, "notes_on_the_results": {"notes": ["VASP then ran DD-RSH-CAM on five of the defect's structures and on the perfect cell, with the atoms held. Those are the states that were stable in r²SCAN or might become so, and the hybrid hasn't tested any other charge. The valence-band top is the perfect cell's highest level, moved by r²SCAN's step from its k-point to the true top, and the gap of 9.9 eV is DD-RSH-CAM's by our DFT code. DD-RSH-CAM's share of exact exchange falls from 100% at short range to 31% at long range, which is the inverse of the crystal's electronic permittivity, and is half way between at 0.3 Å.", "As the Fermi level rises through the gap, the defect's charge goes from +4 to +2, then 0. (+4/+2) lies 4.50 eV above the valence-band top and 5.37 eV below the conduction-band bottom. It takes more than one electron at once (negative U), and there the charge +3 lies 0.25 eV higher. (+2/0) lies 7.26 eV above the valence-band top and 2.62 eV below the conduction-band bottom. It takes more than one electron at once (negative U), and there the charge +1 lies 0.37 eV higher. No negative state was found to be stable in the gap.", "Counting from the valence-band top, the study from r²SCAN's energies, in HSE06's gap of 7.9 eV, has (+4/+2) at 3.25 eV; (+2/0) at 6.16 eV. That puts (+4/+2) 4.68 eV and (+2/0) 1.77 eV below HSE06's conduction-band bottom.", "At a charge of +2, it has 4 O at 1.64 to 1.92 Å, and one Si atom has moved 0.8 Å away from it. At a charge of 0, it has 3 O at 1.73 to 1.89 Å and 1 Si at 2.06 Å, and one Si atom has moved 0.7 Å away from it. At a charge of +4, it has 5 O at 1.61 to 1.80 Å.", "At a charge of +1, DD-RSH-CAM leaves a force of 0.9 eV/Å, net of any in the perfect cell, on an atom of a localised state that misses being stable by 0.37 eV, so that state might gain up to some tenths of an eV by relaxing.", "No run was made at a negative charge, since the search stops where PBEsol shows no level of the defect's own for more electrons, so such a state isn't ruled out.", "The remaining notes are on the crystal's structure and ground state.", "The crystal lies 201 meV per atom above another structure of this formula, a measured one (COD 1548551) in space group P2_1/c."], "on_the_method": {"known_error": "This sort of defect wasn't checked systematically, but donors' levels deeper than 0.1 eV were 0.4 eV from measured ones on average, and anion vacancies' 0.2 eV."}}, "run_times": {"this_property": ["Our DFT code, r²SCAN DFPT permittivity and Born charges with their ground state (20 atoms, 72 k-points, further k-points of its own for the field's response): 10 s on 16 vCPUs (AMD EPYC).", "Our DFT code, RPA@r²SCAN dielectric matrix at one q-point with its ground state (20 atoms, 4 k-points, 678 empty bands, 150 eV screening cutoff): 20 s on 16 vCPUs (Intel Xeon).", "Our DFT code, DD-RSH-CAM single point (20 atoms, 32 k-points): 41 s on 16 vCPUs (Intel Xeon).", "Our DFT code, DD-RSH-CAM's screened stand-in single point with band energies (20 atoms, 32 k-points, bands at 1 k-point): 49 s on 16 vCPUs (Intel Xeon).", "Our DFT code, r²SCAN single point (20 atoms, 72 k-points): 11 s on 4 vCPUs (Intel Xeon).", "Our DFT code, HSE06 single point with band energies (20 atoms, 32 k-points, bands at 1 k-point): 34 s on 16 vCPUs (Intel Xeon).", "Our DFT code, r²SCAN single point with band energies (20 atoms, 108 k-points, bands at 4 k-points): 12 s on 4 vCPUs (Intel Xeon).", "Our DFT code, r²SCAN DFPT Γ-point phonons, permittivity and Born charges with their ground state (20 atoms, 72 k-points, further k-points of its own for the field's response): 28 s on 16 vCPUs (AMD EPYC).", "pydefect, finite-size charge corrections, 22 runs: 2 to 3 s each on 4 vCPUs, summing to 47 s.", "Its runs, timed or not, include those on the perfect crystal, and the semilocal search for the defect's structures."]}}